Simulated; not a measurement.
{"formula": "Ca3Pd", "space_group": "Pnma", "property": "relaxed structure and formation energy", "method": {"name": "r²SCAN", "program": "dft", "known_error": "On alloys and other crystals with few anions or none in our tests, it missed measured formation enthalpies by 0.05 eV per atom and volumes by 1.5% on average. Its competing phases and elements may have used one too. Put on one zero, their energies agreed within 0.13 meV per atom in nine of ten, but about one magnetic run in fifty ended in another state."}, "notes": ["A learned potential took the relaxation's first steps, and DFT finished it. No distortion of lower symmetry was looked for, except any that an order of spins or orbitals brings, so the crystal may be unstable against one.", "The hull is built from a list of measured and predicted phases of these elements, in the same method. Most of those were relaxed by a learned potential and then loosely by DFT, which in a few left the potential's cell as it was.", "In our tests the cohesive energies of 22 transition metals missed by 0.4 eV per atom on average, and a compound carries its elements' errors in proportion.", "The states at the Fermi level are averaged over about 0.1 eV.", "A label such as Ca1 counts that element's sites, in the structure's order.", "The formation energy is relative to fcc Ca and fcc Pd (ferromagnetic in r²SCAN, unlike the real metal; the moments lower it by about 10 meV per atom)."], "structure": {"cell": {"a": 7.716, "b": 9.801, "c": 6.662}, "sites": [["Ca", "4c", 0.0426, 0.25, 0.1456], ["Ca", "8d", 0.1698, 0.0676, 0.6654], ["Pd", "4c", 0.3775, 0.25, 0.9532]], "relaxed_in": "r²SCAN", "before_relaxation": {"source": "a calculated one from the Materials Project", "space_group": "Pnma", "cell": {"a": 7.796, "b": 9.718, "c": 6.654}, "sites": [["Ca", "4c", 0.0416, 0.25, 0.142], ["Ca", "8d", 0.1696, 0.0663, 0.664], ["Pd", "4c", 0.3773, 0.25, 0.9535]]}}, "values": {"formation_energy_eV_per_atom": -0.424, "energy_above_hull_meV_per_atom": 0, "cohesive_energy_eV_per_atom": 3.01, "band_gap_eV": 0.0, "states_at_fermi_level_per_eV_per_atom": 0.59, "unenhanced_sommerfeld_coefficient_mJ_per_K2_per_mol_of_atoms": 1.39, "density_g_per_cm3": 2.99, "volume_Å3_per_atom": 31.49, "magnetic_order": "none", "dimensions_of_bonding": 3, "is_polar": false, "nearest_neighbours_Å": {"Ca–Pd": 2.88}, "neighbours": {"Ca1": "2 Pd at 2.88 and 2.96 Å (142° apart) and 6 Ca (2 at 3.74, 2 at 3.79 and 2 at 3.83 Å)", "Ca2": "3 Pd (1 at 2.98, 1 at 3.07 and 1 at 3.44 Å) and 7 Ca at 3.58 to 3.83 Å", "Pd": "8 Ca at 2.88 to 3.44 Å"}, "lowest_mixture_of_other_formulas": [{"formula": "Ca5Pd2", "space_group": "C2/c", "share_of_atoms": 0.7, "formation_energy_eV_per_atom": -0.484, "structure_is_from": "the Materials Project"}, {"formula": "Ca5Pd", "space_group": "Pnma", "share_of_atoms": 0.3, "formation_energy_eV_per_atom": -0.283, "structure_is_by_analogy": true}], "energy_above_that_mixture_meV_per_atom": 0}, "notes_on_the_results": {"notes": ["Learned potentials relaxed some other structures of this formula and put them higher, and DFT didn't calculate them. The nearest are in space groups P6_3cm and P6_3/mmc, and are estimated to lie about 100 and 130 meV per atom higher.", "The relaxed crystal is itself among the listed phases, one from the Materials Project, and the Materials Project or the COD lists a sample in its space group.", "No lower state came from starting with parallel or opposed spins."]}, "run_times": {"relaxation_and_ground_state": ["r²SCAN single point, 2 runs (16 atoms): 12 s (72 k-points, light settings) and 37 s (24 k-points, spin-polarised) on 4 vCPUs (AMD EPYC).", "r²SCAN single point, 9 runs (16 atoms): from 13 s (180 k-points) to 28 s (72 k-points, spin-polarised, light settings) on 16 vCPUs (AMD EPYC), summing to 3.0 min.", "r²SCAN relaxation (16 atoms, 72 k-points, 4 steps): 11 s on 16 vCPUs (AMD EPYC).", "r²SCAN single point with band energies (16 atoms, 96 k-points, bands at 114 k-points): 18 s on 16 vCPUs (AMD EPYC).", "Together these used 59 vCPU-minutes."]}}